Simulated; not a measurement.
{"material": "amorphous Hf₀.₈Al₀.₂O₁.₁₆N₀.₅ on InGaAs₂", "family": "amorphous insulators on silicon, germanium and other cubic channels", "design": {"channel": "InGaAs2", "host": "Hf", "guest": "Al", "share": 0.2, "nitrogen": 0.3}, "what": "one periodic stack of amorphous Hf₀.₈Al₀.₂O₁.₁₆N₀.₅ and InGaAs₂(001), with two interfaces", "formula": "Al11Ga24Hf45In24As40N31O72", "method": "A stack is periodic, with two abrupt interfaces on InGaAs₂(001), and has no native oxide, interlayer, hydrogen or fixed charge. Both of the channel's faces end in Ga and In. The insulator has just enough extra anions to take the electrons of the faces' cut bonds. The channel is an unstrained, ordered cell of eight atoms, and not a random alloy. The insulator was melted and quenched between the faces by the learned potential PET-MAD, with every mass set to 25 u, under restraints that keep the channel whole, its back bonds free of anions, the anions apart and the film unpolarised. Then r²SCAN relaxed it for up to about eight steps at one k-point, with the channel's inner planes held, and lined up the two sides by the potentials at their atoms. The insulator's edges are medians over 6 cells of the glass alone, which PET-MAD quenched and r²SCAN relaxed. They are from PBE0 with 1/ε∞ of exact exchange, in one snapshot of PET-MAD's zero-point and 300 K vibrations. The channel's edges are HSE06's at r²SCAN's lattice, with the valence edge raised as spin–orbit coupling raises r²SCAN's. The code is our DFT code, but for the channel's lattice and spin–orbit shift and the glass's ε∞, which are VASP's.", "check_against_measurements": {"summary": "This method failed its check, against internal photoemission from one group on 12 channels and photoemission from seven groups on silicon. Between channels, a change in the insulator's conduction edge over the channel's valence edge was 0.68 eV off (root mean square), where 0.5 was allowed and predicting no change gives 0.70. A change of insulator was 0.69 eV off for electrons, against 0.64, and 0.87 for holes, against 0.92. Without silica, both were about twice as far off as predicting no change. Against internal photoemission, the conduction edges of insulators other than silica lay 0.5 eV too low on silicon, on average, and 0.5 eV too high on germanium. Barriers for holes were 0.7 eV too high on average, and Al₂O₃'s and HfO₂'s on silicon 0.9 to 2.3 eV too high. Nine of the alloy channels weren't compared, SiGe among them. The channel's gap, which the barrier for electrons subtracts, is unchecked, as are the density, the permittivity and the bonds.", "properties": {}}, "caveats": ["The potential feels no long-range field, and it sets where the ions near the interface end up, and so the interface's dipole. Melting eight pairs again in r²SCAN moved their mean barriers by up to 0.7 eV, and the standard errors leave that out.", "A stack has a gap if r²SCAN gives it over 0.3 eV at its one k-point. The others are averaged in, and the mean is unsound if they are the majority.", "By our own rule, a cell is partly crystallised if its cations' strongest Bragg peak is over half a perfect crystal's. Glassy ones have 0.15 to 0.4 of it, and some lie between.", "The hybrid's gaps of these glasses can miss those of real films by about 2 eV either way. Silica's is 9.9 eV against a measured 8.9 (Afanas'ev and Stesmans, 2000)."], "against_photoemission": "This very pair wasn't compared. In the check's HfO₂ on InGaAs₂, the insulator's conduction edge over the channel's valence edge is within 0.1 eV of one group's measured value, and the barrier for holes is 0.55 eV above what follows from that group's gap of the insulator. Nitrogen moves the valence edge, and this design may miss by another amount.", "this_stack": {"electron_barrier_ev": 2.252, "hole_barrier_ev": 1.549, "r2scan_gap_at_one_k_point_ev": 1.475}, "mean_of_all_stacks": {"electron_barrier_ev": 2.188, "hole_barrier_ev": 1.612, "percent_with_a_gap": 100.0}, "partly_crystallised": false, "strongest_bragg_peak_of_the_cations": 0.238, "mean_atom_of_the_channel_faces": {"bonds_to_insulator_anions": 2.0, "bonds_to_insulator_cations": 0.312, "bonds_along_the_face": 0.0, "share_with_under_four_bonds": 0.25}, "largest_force_left_ev_angstrom": 0.084, "quench_ps": 13.8, "structure_from_learned_potential": {"lattice_angstrom": [[11.782, 0.0, 0.0], [0.0, 11.782, 0.0], [0.0, 0.0, 32.178]], "sites_fractional": [["Ga", 0.0425, 0.0698, 0.4489], ["In", 0.2464, 0.2708, 0.4606], ["Ga", 0.9639, 0.4705, 0.45], ["In", 0.2518, 0.7636, 0.4643], ["Ga", 0.5345, 0.0378, 0.4547], ["In", 0.7482, 0.2779, 0.4622], ["Ga", 0.472, 0.5052, 0.4586], ["In", 0.7472, 0.7547, 0.4483], ["As", 0.1153, 0.3835, 0.41], ["As", 0.3861, 0.1386, 0.4159], ["As", 0.1162, 0.8883, 0.4177], ["As", 0.374, 0.6389, 0.4119], ["As", 0.6054, 0.3865, 0.4149], ["As", 0.8832, 0.1485, 0.412], ["As", 0.6069, 0.8803, 0.4102], ["As", 0.8917, 0.6311, 0.4098], ["Ga", 0.0035, 0.2539, 0.3644], ["In", 0.2554, 0.0031, 0.3681], ["Ga", 0.0083, 0.7606, 0.3659], ["In", 0.2534, 0.5076, 0.3653], ["Ga", 0.5028, 0.2551, 0.3671], ["In", 0.7568, 0.0074, 0.3676], ["Ga", 0.4963, 0.7474, 0.3652], ["In", 0.747, 0.5, 0.3664], ["As", 0.1151, 0.125, 0.3204], ["As", 0.385, 0.375, 0.3204], ["As", 0.1151, 0.625, 0.3204], ["As", 0.385, 0.875, 0.3204], ["As", 0.6151, 0.125, 0.3204], ["As", 0.885, 0.375, 0.3204], ["As", 0.6151, 0.625, 0.3204], ["As", 0.885, 0.875, 0.3204], ["Ga", 0.0, 0.0, 0.2746], ["In", 0.25, 0.25, 0.2746], ["Ga", 0.0, 0.5, 0.2746], ["In", 0.25, 0.75, 0.2746], ["Ga", 0.5, 0.0, 0.2746], ["In", 0.75, 0.25, 0.2746], ["Ga", 0.5, 0.5, 0.2746], ["In", 0.75, 0.75, 0.2746], ["As", 0.1151, 0.375, 0.2288], ["As", 0.385, 0.125, 0.2288], ["As", 0.1151, 0.875, 0.2288], ["As", 0.385, 0.625, 0.2288], ["As", 0.6151, 0.375, 0.2288], ["As", 0.885, 0.125, 0.2288], ["As", 0.6151, 0.875, 0.2288], ["As", 0.885, 0.625, 0.2288], ["Ga", 0.0, 0.25, 0.1831], ["In", 0.25, 0.0, 0.1831], ["Ga", 0.0, 0.75, 0.1831], ["In", 0.25, 0.5, 0.1831], ["Ga", 0.5, 0.25, 0.1831], ["In", 0.75, 0.0, 0.1831], ["Ga", 0.5, 0.75, 0.1831], ["In", 0.75, 0.5, 0.1831], ["As", 0.1151, 0.125, 0.1373], ["As", 0.385, 0.375, 0.1373], ["As", 0.1151, 0.625, 0.1373], ["As", 0.385, 0.875, 0.1373], ["As", 0.6151, 0.125, 0.1373], ["As", 0.885, 0.375, 0.1373], ["As", 0.6151, 0.625, 0.1373], ["As", 0.885, 0.875, 0.1373], ["Ga", 0.9998, 0.9984, 0.0925], ["In", 0.2627, 0.2438, 0.0883], ["Ga", 0.0183, 0.483, 0.0921], ["In", 0.2618, 0.7379, 0.0911], ["Ga", 0.5057, 0.9948, 0.09], ["In", 0.7557, 0.24, 0.0894], ["Ga", 0.497, 0.4988, 0.0911], ["In", 0.7494, 0.7517, 0.0951], ["As", 0.1431, 0.3803, 0.0392], ["As", 0.3924, 0.1093, 0.0401], ["As", 0.126, 0.8791, 0.0497], ["As", 0.3762, 0.602, 0.0424], ["As", 0.609, 0.3633, 0.0463], ["As", 0.8943, 0.1167, 0.0414], ["As", 0.6317, 0.8683, 0.0426], ["As", 0.8833, 0.6101, 0.0565], ["Ga", 0.0289, 0.2446, 0.9993], ["In", 0.2239, 0.0167, 0.9916], ["Ga", 0.9996, 0.7403, 0.0203], ["In", 0.2554, 0.4849, 0.9687], ["Ga", 0.4866, 0.259, 0.9933], ["In", 0.7648, 0.9903, 0.9904], ["Ga", 0.5212, 0.7143, 0.0085], ["In", 0.7465, 0.5031, 0.0089], ["Hf", 0.1752, 0.676, 0.8392], ["N", 0.2157, 0.3838, 0.9077], ["N", 0.3269, 0.8235, 0.8026], ["O", 0.1769, 0.4218, 0.7161], ["Hf", 0.5287, 0.404, 0.7462], ["O", 0.5924, 0.3724, 0.6402], ["O", 0.7809, 0.3213, 0.6117], ["O", 0.5886, 0.2701, 0.7125], ["Hf", 0.1272, 0.5002, 0.7697], ["Hf", 0.7335, 0.4862, 0.6351], ["O", 0.8776, 0.9638, 0.938], ["O", 0.7677, 0.0732, 0.8722], ["O", 0.6747, 0.1038, 0.4612], ["O", 0.0015, 0.7547, 0.6482], ["O", 0.9412, 0.3683, 0.8936], ["Hf", 0.8273, 0.0032, 0.7871], ["Al", 0.4675, 0.1786, 0.8306], ["Hf", 0.1197, 0.7403, 0.9322], ["Al", 0.0502, 0.3404, 0.7076], ["Hf", 0.1949, 0.5512, 0.6692], ["O", 0.0814, 0.6237, 0.7172], ["Hf", 0.0631, 0.8926, 0.6109], ["Hf", 0.4128, 0.3436, 0.6438], ["O", 0.6104, 0.5992, 0.6489], ["N", 0.1114, 0.1478, 0.9589], ["O", 0.5686, 0.2915, 0.9425], ["Al", 0.0089, 0.1754, 0.6517], ["N", 0.2485, 0.6253, 0.7745], ["Hf", 0.0983, 0.3918, 0.6009], ["N", 0.0201, 0.0432, 0.7862], ["N", 0.9681, 0.3944, 0.7537], ["Hf", 0.0537, 0.0122, 0.7233], ["O", 0.0645, 0.994, 0.5605], ["O", 0.0958, 0.6001, 0.89], ["O", 0.0163, 0.3409, 0.6553], ["Hf", 0.6626, 0.716, 0.7644], ["Hf", 0.1418, 0.1318, 0.5482], ["O", 0.7627, 0.7313, 0.5101], ["Hf", 0.4853, 0.952, 0.9303], ["Hf", 0.3613, 0.9545, 0.843], ["N", 0.7777, 0.6944, 0.5915], ["O", 0.6623, 0.0807, 0.6885], ["O", 0.0176, 0.8372, 0.7218], ["Al", 0.6684, 0.7165, 0.8702], ["O", 0.918, 0.3463, 0.9839], ["Al", 0.5981, 0.501, 0.8219], ["N", 0.0769, 0.7873, 0.801], ["O", 0.9462, 0.4631, 0.5794], ["O", 0.3703, 0.2555, 0.8654], ["N", 0.6927, 0.4694, 0.566], ["N", 0.1168, 0.5715, 0.6113], ["O", 0.1189, 0.9119, 0.949], ["O", 0.8781, 0.923, 0.6115], ["N", 0.6151, 0.5593, 0.7347], ["O", 0.36, 0.404, 0.4838], ["Hf", 0.8013, 0.4713, 0.746], ["Hf", 0.3614, 0.4384, 0.8653], ["Hf", 0.6571, 0.6305, 0.5439], ["N", 0.2216, 0.8213, 0.5991], ["N", 0.2603, 0.6657, 0.9525], ["N", 0.3381, 0.6165, 0.5706], ["Hf", 0.9103, 0.1982, 0.8705], ["O", 0.2187, 0.0285, 0.8502], ["Hf", 0.7996, 0.9784, 0.6649], ["O", 0.0284, 0.5729, 0.8167], ["Hf", 0.5453, 0.1233, 0.7425], ["O", 0.0094, 0.0643, 0.8834], ["O", 0.6825, 0.114, 0.7766], ["O", 0.2501, 0.4037, 0.6372], ["Hf", 0.1712, 0.6853, 0.5612], ["O", 0.1702, 0.6468, 0.5016], ["N", 0.8525, 0.1993, 0.8105], ["O", 0.4149, 0.1821, 0.6545], ["O", 0.4288, 0.9414, 0.6069], ["N", 0.4399, 0.3494, 0.5791], ["Hf", 0.6472, 0.7677, 0.6274], ["O", 0.7709, 0.392, 0.6911], ["Hf", 0.8453, 0.8376, 0.5571], ["Hf", 0.3423, 0.4501, 0.5449], ["O", 0.4129, 0.8447, 0.8882], ["Al", 0.4332, 0.6958, 0.5331], ["O", 0.7912, 0.2396, 0.9174], ["O", 0.2242, 0.9239, 0.7306], ["O", 0.1939, 0.3663, 0.5497], ["O", 0.1518, 0.8137, 0.8756], ["O", 0.0691, 0.2115, 0.5988], ["N", 0.6892, 0.399, 0.7891], ["N", 0.8358, 0.6493, 0.7589], ["Hf", 0.4022, 0.6856, 0.9165], ["O", 0.4792, 0.2534, 0.78], ["O", 0.4862, 0.753, 0.7448], ["O", 0.4936, 0.0604, 0.8765], ["O", 0.7232, 0.8709, 0.7764], ["N", 0.7136, 0.2354, 0.5304], ["O", 0.3449, 0.2875, 0.9683], ["O", 0.7814, 0.9726, 0.5287], ["Hf", 0.828, 0.3736, 0.5474], ["Hf", 0.9128, 0.7152, 0.7007], ["Hf", 0.7117, 0.2401, 0.6641], ["O", 0.6145, 0.1627, 0.6143], ["Hf", 0.949, 0.6349, 0.6069], ["O", 0.9873, 0.7055, 0.967], ["O", 0.5767, 0.6443, 0.9055], ["O", 0.4537, 0.4812, 0.7991], ["Hf", 0.5843, 0.4856, 0.9302], ["O", 0.8583, 0.1453, 0.6557], ["O", 0.8718, 0.0015, 0.7248], ["Hf", 0.4888, 0.629, 0.6934], ["O", 0.3011, 0.088, 0.5462], ["O", 0.3481, 0.0498, 0.9406], ["Hf", 0.1614, 0.7655, 0.7484], ["N", 0.5968, 0.6622, 0.8196], ["O", 0.4726, 0.804, 0.9627], ["O", 0.6806, 0.8535, 0.8914], ["N", 0.1166, 0.1605, 0.4863], ["N", 0.3433, 0.6232, 0.8586], ["Al", 0.8065, 0.9325, 0.8861], ["O", 0.6077, 0.2272, 0.8464], ["O", 0.2105, 0.4436, 0.8242], ["O", 0.867, 0.577, 0.6622], ["N", 0.0006, 0.7586, 0.5642], ["O", 0.4671, 0.0024, 0.7052], ["O", 0.4317, 0.4541, 0.6964], ["Hf", 0.068, 0.9429, 0.8363], ["O", 0.5033, 0.7827, 0.6622], ["Hf", 0.0014, 0.2248, 0.7815], ["N", 0.3225, 0.6581, 0.6699], ["O", 0.4096, 0.4992, 0.9271], ["O", 0.5498, 0.4429, 0.8694], ["O", 0.0567, 0.2728, 0.8375], ["O", 0.5949, 0.5873, 0.9844], ["Hf", 0.4073, 0.6651, 0.8007], ["N", 0.8925, 0.8903, 0.8387], ["Al", 0.7052, 0.2474, 0.8051], ["N", 0.8691, 0.4068, 0.4872], ["Hf", 0.6409, 0.1653, 0.9041], ["Al", 0.6893, 0.0814, 0.5165], ["O", 0.7527, 0.4701, 0.9431], ["O", 0.658, 0.9383, 0.6288], ["O", 0.5397, 0.0274, 0.516], ["Al", 0.8532, 0.3647, 0.9375], ["N", 0.3622, 0.8232, 0.5115], ["N", 0.5177, 0.5862, 0.5057], ["Hf", 0.0865, 0.4329, 0.8702], ["Hf", 0.2687, 0.2164, 0.9219], ["Al", 0.0242, 0.0214, 0.9362], ["N", 0.4374, 0.0384, 0.7916], ["O", 0.0534, 0.0214, 0.6564], ["Hf", 0.518, 0.043, 0.6453], ["Hf", 0.9095, 0.7128, 0.8152], ["N", 0.0538, 0.1871, 0.7155], ["O", 0.8052, 0.6632, 0.8582], ["Hf", 0.4037, 0.9601, 0.5457], ["N", 0.541, 0.7388, 0.575], ["Hf", 0.3725, 0.7529, 0.6176], ["Hf", 0.3874, 0.9112, 0.7508], ["O", 0.7733, 0.8034, 0.6818], ["O", 0.6244, 0.0436, 0.9498], ["Hf", 0.6063, 0.3049, 0.5781]]}, "structure_after_r2scan": {"lattice_angstrom": [[11.782, 0.0, 0.0], [0.0, 11.782, 0.0], [0.0, 0.0, 32.178]], "sites_fractional": [["Ga", 0.0359, 0.0645, 0.4483], ["In", 0.2361, 0.2659, 0.4625], ["Ga", 0.9588, 0.4701, 0.4519], ["In", 0.2449, 0.7587, 0.4645], ["Ga", 0.528, 0.0354, 0.4534], ["In", 0.7438, 0.2727, 0.4622], ["Ga", 0.4626, 0.4974, 0.4587], ["In", 0.7465, 0.7612, 0.4487], ["As", 0.1093, 0.381, 0.4108], ["As", 0.3804, 0.1394, 0.416], ["As", 0.1123, 0.885, 0.4171], ["As", 0.3707, 0.6363, 0.412], ["As", 0.6017, 0.3845, 0.4152], ["As", 0.8794, 0.1463, 0.4111], ["As", 0.6017, 0.8778, 0.4094], ["As", 0.89, 0.6329, 0.4111], ["Ga", 0.0018, 0.2527, 0.3645], ["In", 0.2538, 0.0021, 0.3686], ["Ga", 0.0069, 0.7582, 0.3657], ["In", 0.2495, 0.5034, 0.3661], ["Ga", 0.5006, 0.2535, 0.3672], ["In", 0.7537, 0.0044, 0.3677], ["Ga", 0.493, 0.7435, 0.3649], ["In", 0.7461, 0.4996, 0.3677], ["As", 0.1151, 0.125, 0.3204], ["As", 0.385, 0.375, 0.3204], ["As", 0.1151, 0.625, 0.3204], ["As", 0.385, 0.875, 0.3204], ["As", 0.6151, 0.125, 0.3204], ["As", 0.885, 0.375, 0.3204], ["As", 0.6151, 0.625, 0.3204], ["As", 0.885, 0.875, 0.3204], ["Ga", 0.0, 0.0, 0.2746], ["In", 0.25, 0.25, 0.2746], ["Ga", 0.0, 0.5, 0.2746], ["In", 0.25, 0.75, 0.2746], ["Ga", 0.5, 0.0, 0.2746], ["In", 0.75, 0.25, 0.2746], ["Ga", 0.5, 0.5, 0.2746], ["In", 0.75, 0.75, 0.2746], ["As", 0.1151, 0.375, 0.2288], ["As", 0.385, 0.125, 0.2288], ["As", 0.1151, 0.875, 0.2288], ["As", 0.385, 0.625, 0.2288], ["As", 0.6151, 0.375, 0.2288], ["As", 0.885, 0.125, 0.2288], ["As", 0.6151, 0.875, 0.2288], ["As", 0.885, 0.625, 0.2288], ["Ga", 0.0, 0.25, 0.1831], ["In", 0.25, 0.0, 0.1831], ["Ga", 0.0, 0.75, 0.1831], ["In", 0.25, 0.5, 0.1831], ["Ga", 0.5, 0.25, 0.1831], ["In", 0.75, 0.0, 0.1831], ["Ga", 0.5, 0.75, 0.1831], ["In", 0.75, 0.5, 0.1831], ["As", 0.1151, 0.125, 0.1373], ["As", 0.385, 0.375, 0.1373], ["As", 0.1151, 0.625, 0.1373], ["As", 0.385, 0.875, 0.1373], ["As", 0.6151, 0.125, 0.1373], ["As", 0.885, 0.375, 0.1373], ["As", 0.6151, 0.625, 0.1373], ["As", 0.885, 0.875, 0.1373], ["Ga", 0.9995, 0.9985, 0.0923], ["In", 0.2606, 0.2454, 0.0879], ["Ga", 0.0178, 0.4827, 0.0917], ["In", 0.261, 0.7382, 0.0909], ["Ga", 0.5041, 0.9957, 0.0897], ["In", 0.7542, 0.2421, 0.0892], ["Ga", 0.4964, 0.4991, 0.0908], ["In", 0.7479, 0.7529, 0.0946], ["As", 0.1406, 0.3817, 0.039], ["As", 0.3881, 0.1082, 0.0404], ["As", 0.1253, 0.8791, 0.0493], ["As", 0.3724, 0.6001, 0.0425], ["As", 0.6063, 0.3634, 0.0462], ["As", 0.8913, 0.1163, 0.042], ["As", 0.6263, 0.8681, 0.0423], ["As", 0.8804, 0.6083, 0.0569], ["Ga", 0.0247, 0.2433, 0.9999], ["In", 0.2212, 0.014, 0.9905], ["Ga", 0.9959, 0.7407, 0.0213], ["In", 0.2482, 0.4819, 0.9669], ["Ga", 0.4801, 0.2583, 0.9941], ["In", 0.7584, 0.9913, 0.9913], ["Ga", 0.5157, 0.714, 0.0079], ["In", 0.7423, 0.505, 0.0086], ["Hf", 0.1613, 0.6709, 0.8408], ["N", 0.2095, 0.3816, 0.9076], ["N", 0.3105, 0.8171, 0.8018], ["O", 0.1662, 0.4122, 0.7159], ["Hf", 0.5153, 0.3928, 0.747], ["O", 0.5797, 0.3628, 0.6393], ["O", 0.7669, 0.3102, 0.6111], ["O", 0.5761, 0.2607, 0.7129], ["Hf", 0.1224, 0.4899, 0.7706], ["Hf", 0.7197, 0.4767, 0.6347], ["O", 0.8701, 0.9635, 0.9398], ["O", 0.7596, 0.0739, 0.8755], ["O", 0.6688, 0.1, 0.4592], ["O", 0.9868, 0.7458, 0.6481], ["O", 0.9383, 0.363, 0.8945], ["Hf", 0.8257, 0.0008, 0.7876], ["Al", 0.4605, 0.1693, 0.8323], ["Hf", 0.1108, 0.7367, 0.933], ["Al", 0.0412, 0.3306, 0.7067], ["Hf", 0.1816, 0.5439, 0.6697], ["O", 0.0713, 0.6161, 0.7179], ["Hf", 0.0473, 0.8824, 0.6104], ["Hf", 0.4012, 0.3357, 0.6433], ["O", 0.5991, 0.5899, 0.6504], ["N", 0.1068, 0.1455, 0.96], ["O", 0.5624, 0.2926, 0.9443], ["Al", 0.9979, 0.1679, 0.6512], ["N", 0.2377, 0.6184, 0.775], ["Hf", 0.0928, 0.3825, 0.5998], ["N", 0.0087, 0.0351, 0.7856], ["N", 0.958, 0.3824, 0.753], ["Hf", 0.0419, 0.0036, 0.7222], ["O", 0.0565, 0.9833, 0.5595], ["O", 0.0886, 0.5954, 0.8921], ["O", 0.0077, 0.3308, 0.6544], ["Hf", 0.651, 0.7021, 0.7632], ["Hf", 0.1338, 0.1199, 0.548], ["O", 0.7473, 0.7174, 0.5093], ["Hf", 0.4833, 0.9469, 0.9281], ["Hf", 0.3512, 0.9468, 0.8422], ["N", 0.7627, 0.6836, 0.5916], ["O", 0.6502, 0.0713, 0.6885], ["O", 0.9992, 0.8276, 0.7236], ["Al", 0.6579, 0.7156, 0.8702], ["O", 0.9139, 0.3454, 0.9845], ["Al", 0.5898, 0.4933, 0.8216], ["N", 0.0589, 0.779, 0.8028], ["O", 0.9366, 0.4516, 0.5802], ["O", 0.3655, 0.249, 0.8674], ["N", 0.6834, 0.4599, 0.5662], ["N", 0.104, 0.5626, 0.6118], ["O", 0.1099, 0.9094, 0.9502], ["O", 0.8624, 0.9142, 0.61], ["N", 0.5959, 0.551, 0.737], ["O", 0.3532, 0.3937, 0.4824], ["Hf", 0.7949, 0.4576, 0.7459], ["Hf", 0.3547, 0.4319, 0.8644], ["Hf", 0.6435, 0.6194, 0.5441], ["N", 0.2047, 0.8098, 0.5996], ["N", 0.2527, 0.6644, 0.9535], ["N", 0.325, 0.6122, 0.572], ["Hf", 0.9019, 0.1954, 0.8711], ["O", 0.2111, 0.0256, 0.8498], ["Hf", 0.7872, 0.9702, 0.6646], ["O", 0.0279, 0.5539, 0.8187], ["Hf", 0.5349, 0.1135, 0.7426], ["O", 0.0045, 0.0664, 0.8849], ["O", 0.6724, 0.0994, 0.7772], ["O", 0.2396, 0.3972, 0.637], ["Hf", 0.1574, 0.6746, 0.5615], ["O", 0.1615, 0.6416, 0.501], ["N", 0.8434, 0.1893, 0.8103], ["O", 0.4018, 0.1746, 0.6538], ["O", 0.4162, 0.9337, 0.6062], ["N", 0.4302, 0.3428, 0.5787], ["Hf", 0.6329, 0.7593, 0.6276], ["O", 0.7568, 0.3824, 0.6907], ["Hf", 0.8309, 0.8253, 0.5567], ["Hf", 0.3411, 0.4485, 0.5436], ["O", 0.4078, 0.8381, 0.8868], ["Al", 0.4207, 0.6896, 0.5342], ["O", 0.7833, 0.2417, 0.9182], ["O", 0.2085, 0.9155, 0.7298], ["O", 0.189, 0.3654, 0.5483], ["O", 0.1418, 0.8108, 0.8765], ["O", 0.0621, 0.2019, 0.5982], ["N", 0.6785, 0.3883, 0.7888], ["N", 0.8224, 0.6311, 0.7571], ["Hf", 0.3948, 0.6818, 0.9164], ["O", 0.4714, 0.2423, 0.7816], ["O", 0.478, 0.7506, 0.7457], ["O", 0.4858, 0.0539, 0.8751], ["O", 0.755, 0.8373, 0.7817], ["N", 0.7079, 0.2262, 0.5298], ["O", 0.338, 0.2851, 0.9695], ["O", 0.7752, 0.9589, 0.5235], ["Hf", 0.8193, 0.3645, 0.5477], ["Hf", 0.8986, 0.7041, 0.701], ["Hf", 0.6992, 0.2309, 0.6636], ["O", 0.6012, 0.1527, 0.614], ["Hf", 0.9361, 0.623, 0.6075], ["O", 0.9792, 0.7036, 0.9685], ["O", 0.5691, 0.6422, 0.9059], ["O", 0.4426, 0.4725, 0.801], ["Hf", 0.5782, 0.4825, 0.9305], ["O", 0.8465, 0.1369, 0.6552], ["O", 0.8586, 0.9965, 0.7247], ["Hf", 0.4757, 0.6199, 0.6935], ["O", 0.2939, 0.0776, 0.5443], ["O", 0.3452, 0.0454, 0.9407], ["Hf", 0.1447, 0.7587, 0.7498], ["N", 0.5888, 0.6554, 0.8197], ["O", 0.4655, 0.803, 0.9624], ["O", 0.6671, 0.8546, 0.8921], ["N", 0.1079, 0.1538, 0.4865], ["N", 0.3322, 0.6177, 0.859], ["Al", 0.7958, 0.933, 0.8885], ["O", 0.6006, 0.2204, 0.847], ["O", 0.21, 0.4277, 0.8237], ["O", 0.8538, 0.567, 0.6619], ["N", 0.9856, 0.7485, 0.5643], ["O", 0.4539, 0.9953, 0.7053], ["O", 0.4209, 0.444, 0.6967], ["Hf", 0.0607, 0.9398, 0.8372], ["O", 0.4898, 0.7735, 0.6627], ["Hf", 0.9923, 0.2184, 0.7811], ["N", 0.3099, 0.6495, 0.6703], ["O", 0.4044, 0.4972, 0.9283], ["O", 0.5464, 0.4388, 0.8702], ["O", 0.0454, 0.2685, 0.8368], ["O", 0.5903, 0.5869, 0.985], ["Hf", 0.3952, 0.6585, 0.8009], ["N", 0.8871, 0.8985, 0.8426], ["Al", 0.6952, 0.2365, 0.8048], ["N", 0.8624, 0.402, 0.4877], ["Hf", 0.6342, 0.1668, 0.9054], ["Al", 0.6854, 0.0726, 0.5142], ["O", 0.7481, 0.47, 0.9433], ["O", 0.6445, 0.9297, 0.6291], ["O", 0.5346, 0.0221, 0.5143], ["Al", 0.8491, 0.3645, 0.9379], ["N", 0.3576, 0.8176, 0.5108], ["N", 0.4949, 0.5676, 0.5098], ["Hf", 0.078, 0.4297, 0.8683], ["Hf", 0.2615, 0.2149, 0.9227], ["Al", 0.0176, 0.0205, 0.9372], ["N", 0.428, 0.0264, 0.7907], ["O", 0.0375, 0.0115, 0.6556], ["Hf", 0.5042, 0.0344, 0.6453], ["Hf", 0.8823, 0.7331, 0.8123], ["N", 0.0437, 0.1774, 0.7147], ["O", 0.7984, 0.6722, 0.8587], ["Hf", 0.4006, 0.9536, 0.5446], ["N", 0.5293, 0.7313, 0.5751], ["Hf", 0.3566, 0.7455, 0.6178], ["Hf", 0.3735, 0.9029, 0.7496], ["O", 0.7604, 0.7965, 0.6828], ["O", 0.6167, 0.0431, 0.9504], ["Hf", 0.596, 0.2939, 0.5773]]}, "definitions": "The barrier for holes is the channel's valence edge less the insulator's, and that for electrons is the insulator's conduction edge less the channel's. By our own rule, the glass's valence edge passes over one filled level for every 20 anions, which in oxides usually puts it 0.2 to 0.7 eV under the highest, and with nitrogen can put it further. Its conduction edge passes over up to as many empty levels that are spread over fewer than ten atoms.", "run_times": ["r²SCAN and HSE06 on the channel's crystal in our DFT code (8 atoms): 279 s on 16 vCPUs (AMD EPYC).", "melt, quench and vibrations of the glass with PET-MAD, 6 runs (106 atoms): 945 to 2,847 s each on 4 vCPUs (AMD EPYC, Intel Xeon).", "r²SCAN relaxation of the glass in our DFT code, 6 runs (106 atoms): 215 to 670 s each on 16 vCPUs (AMD EPYC, Intel Xeon).", "levels of the glass in our DFT code, once with HSE06 and twice with dielectric-dependent PBE0, 6 runs (106 atoms): 436 to 1,176 s each on 16 vCPUs (AMD EPYC, Intel Xeon).", "melt and quench of the insulator on the channel with PET-MAD, 10 runs (247 atoms): 934 to 1,339 s each on 16 vCPUs (AMD EPYC).", "r²SCAN relaxation of the stack in our DFT code, 10 runs (247 atoms): 540 to 1,476 s each on 16 vCPUs (Intel Xeon)."]}